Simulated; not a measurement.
{"formula": "Ba5Ag6", "space_group": "Cmmm", "property": "electric field gradients and quadrupole couplings", "method": {"name": "r²SCAN", "program": "dft", "known_error": "In our tests on 74 crystals, 83 quadrupole couplings of various elements lay typically 10% from the measured ones, and within 25% four times in five, though small ones can be far off."}, "notes": ["The gradients are for atoms at rest. Vzz is the tensor's principal value of largest size. A coupling is the size of eQVzz/h, for the isotope's tabulated quadrupole moment Q (Stone, IAEA, INDC(NDS)-0833, 2021). A site's number counts its element's sites in the structure's order."], "caution": "Some of these results are doubtful; see the notes after them.", "values": {"sites": {"Ba1": {"Vzz_1e21_V_per_m2": 2.56, "asymmetry": 0.99, "isotope": "137Ba", "quadrupole_coupling_size_MHz": 14.6, "highest_NQR_line_MHz": 8.42}, "Ba2": {"Vzz_1e21_V_per_m2": 1.75, "asymmetry": 0.35, "Vzz_axis": "along b", "isotope": "137Ba", "quadrupole_coupling_size_MHz": 9.99, "highest_NQR_line_MHz": 5.1}, "Ba3": {"Vzz_1e21_V_per_m2": 2.8, "asymmetry": 0.27, "Vzz_axis": "along b (towards a neighbouring Ag)", "isotope": "137Ba", "quadrupole_coupling_size_MHz": 16.0, "highest_NQR_line_MHz": 8.07}, "Ag1": {"Vzz_1e21_V_per_m2": 5.67, "asymmetry": 0.27}, "Ag2": {"Vzz_1e21_V_per_m2": 7.24, "asymmetry": 0.06}, "Ag3": {"Vzz_1e21_V_per_m2": 8.36, "asymmetry": 0.03}}}, "structure": {"cell": {"a": 4.855, "b": 34.224, "c": 4.615}, "sites": [["Ba", "2a", 0, 0, 0], ["Ba", "4i", 0, 0.3869, 0], ["Ba", "4j", 0, 0.1981, 0.5], ["Ag", "4i", 0, 0.2743, 0], ["Ag", "4j", 0, 0.0852, 0.5], ["Ag", "4j", 0, 0.4595, 0.5]], "relaxed_in": "r²SCAN", "starting_structure": "a calculated one from the Alexandria database"}, "ground_state": {"method": "r²SCAN", "program": "dft", "energy_above_hull_meV_per_atom": 10, "magnetic_order": "none"}, "notes_on_the_results": {"notes": ["At Ba2, a coarser mesh of k-points changes the gradient by 7%.", "At Ag1, Ag2 and Ag3, a coarser mesh of k-points may change the gradient by up to a quarter, or by 0.04 × 10²¹ V/m² where it is small.", "Where the asymmetry is near 1, Vzz's sign and axis say little."]}, "run_times": {"this_property": ["r²SCAN single point with electric field gradients (11 atoms, 504 k-points): 28 s on 16 vCPUs (AMD EPYC).", "r²SCAN single point with electric field gradients (11 atoms, 224 k-points): 51 s on 4 vCPUs (AMD EPYC).", "Together these used 11 vCPU-minutes."]}}